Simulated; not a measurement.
{"formula": "VRh3Ge2", "space_group": "Imma", "property": "orbital make-up of the electronic states", "method": {"name": "r²SCAN, with Löwdin's projections of the states", "program": "our DFT code", "known_error": "In our tests on 61 crystals, our DFT code and VASP agreed within 0.05 eV on a centre and 1 point on a share nine times in ten, but another choice of orbitals often changes a share by 10 to 60% of itself, and typically moves a centre by 0.1 eV, or by 0.3 for an early metal's d and 0.7 for a metal's p."}, "notes": ["Our DFT code projects the states on free atoms' orbitals, made orthogonal by Löwdin's method, and our own script averages over energy, so counts and shares are approximate.", "A shell's centre is the mean energy of the middle 80% of its filled states, over all its element's atoms, and its marks are the means around their 10% and 90% points. Its count includes its share of the bonds, so a formally empty shell has one too.", "Energies are from the Fermi level, and states are counted down to −12 eV, or −17 for V 3d, Ge 4s and Ge 4p. A shell may have gaps between its marks, so its centre is a mean and needn't be a level. Weight in a distant band can pull a mark far out, and the centre too.", "Densities of states are of both spins, and are converged to about 5%, except beside narrow peaks and in dips. Those at the Fermi level are averaged over about 0.1 eV, so beside a steep edge they take in its tail.", "The rest of the states lies in shells that aren't named, such as most elements' outer s, or in no orbital, as between the atoms. Most metals' empty p shells aren't projected on, so their neighbours' counts and shares take in part of that weight."], "caution": "The crystal's structure or ground state is in some doubt; see the notes after the results.", "values": {"filled_shells": {"V 3d": {"electrons_per_atom": 3.8, "centre_eV": -1.62, "lower_mark_eV": -4.4, "upper_mark_eV": -0.3}, "Rh 4d": {"electrons_per_atom": 8.4, "centre_eV": -3.09, "lower_mark_eV": -5.5, "upper_mark_eV": -1.2}, "Ge 4s": {"electrons_per_atom": 1.4, "centre_eV": -9.8, "lower_mark_eV": -11.6, "upper_mark_eV": -4.0}, "Ge 4p": {"electrons_per_atom": 2.7, "centre_eV": -4.61, "lower_mark_eV": -7.3, "upper_mark_eV": -1.4}}, "states_at_the_fermi_level_per_eV_per_atom": 0.34, "mean_states_per_eV_per_atom_in_ranges_from_the_fermi_level": {"−1.5 to 0 eV": 0.72, "−0.3 to 0 eV": 0.46, "0 to 0.3 eV": 0.25, "0 to 1.5 eV": 0.56}, "shares_at_the_fermi_level_percent": {"V 3d": 42, "Rh 4d": 38, "Ge 4p": 10, "Ge 4s": 3, "the rest": 7}, "states_at_the_fermi_level_per_eV_per_atom_of_its_element": {"V 3d": 0.86, "Rh 4d": 0.26, "Ge 4s": 0.026, "Ge 4p": 0.1}}, "structure": {"cell": {"a": 4.013, "b": 6.852, "c": 12.139}, "sites": [["V", "4e", 0, 0.25, 0.1849], ["Rh", "4a", 0, 0, 0], ["Rh", "8h", 0, 0.0348, 0.6679], ["Ge", "4e", 0, 0.25, 0.4613], ["Ge", "4e", 0, 0.25, 0.8451]], "relaxed_in": "r²SCAN", "starting_structure": "a calculated one from the Alexandria database"}, "ground_state": {"method": "r²SCAN", "program": "our DFT code", "energy_above_hull_meV_per_atom": 69, "magnetic_order": "antiferromagnetic"}, "notes_on_the_results": {"notes": ["Within 1.5 eV of the Fermi level the density of states, per eV and atom and averaged over about 0.1 eV, is highest (0.93) at −0.65 eV. Within 1.5 eV of the Fermi level it is lowest (0.23) at +0.20 eV.", "The remaining notes are on the crystal's structure and ground state.", "Only some starts reach its moments, and DFT often gives such a metal moments that the real one lacks, so this one's may not be real."]}, "run_times": {"this_property": ["Our DFT code, r²SCAN single point with density of states (24 atoms, 135 k-points, 960-point k-mesh for the density of states, spin-polarised): 2.2 min on 16 vCPUs (AMD EPYC)."]}}